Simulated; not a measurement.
{"formula": "Sc2NbGe2", "space_group": "P4/mbm", "property": "Bader charges", "method": {"name": "r²SCAN, with Bader's analysis of the density", "program": "our DFT code", "known_error": "In our tests on over 100 crystals, our DFT code's and VASP's mean charges of an element differed by 0.01 e in the median, and by about 0.3 e at most, in perchlorates, where our DFT code's match a calculation with all the electrons."}, "notes": ["A Bader charge is not an oxidation state: in a salt it's usually smaller, and in an alloy it also counts how the atoms share the space.", "Our own script averages the atoms' charges, and gives any maximum of the density on a bond between two like atoms of a non-metal or metalloid to those atoms.", "Electrons between the atoms, as in an electride, count as an atom's unless the density has a maximum there."], "caution": "The crystal's structure or ground state is in some doubt; see the notes after the results.", "structure": {"cell": {"a": 7.007, "c": 3.835}, "sites": [["Sc", "4g", 0.1732, 0.6732, 0], ["Nb", "2b", 0, 0, 0.5], ["Ge", "4h", 0.3688, 0.8688, 0.5]], "relaxed_in": "r²SCAN", "starting_structure": "a calculated one from the Alexandria database"}, "values": {"mean_charges_e": {"Sc": 1.5, "Nb": 0.15, "Ge": -1.57}, "mean_basin_volumes_Å3": {"Sc": 11.5, "Nb": 22.8, "Ge": 24.2}}, "ground_state": {"method": "r²SCAN", "program": "our DFT code", "energy_above_hull_meV_per_atom": 99, "magnetic_order": "antiferromagnetic"}, "notes_on_the_results": {"notes": ["The remaining notes are on the crystal's structure and ground state.", "Only some starts reach its moments, and DFT often gives such a metal moments that the real one lacks, so this one's may not be real."]}, "run_times": {"this_property": ["Our DFT code, r²SCAN single point with Bader charges (20 atoms, 250 k-points, spin-polarised): 47 s on 16 vCPUs (Intel Xeon)."]}}